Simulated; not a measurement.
{"material": "amorphous Ta₀.₈Sn₀.₂O₂.₄ on monolayer WSe₂", "family": "amorphous insulators on monolayer channels", "design": {"channel": "WSe2", "host": "Ta", "guest": "Sn", "share": 0.2, "nitrogen": 0}, "what": "one periodic stack of amorphous Ta₀.₈Sn₀.₂O₂.₄ and monolayer WSe₂, with two interfaces", "formula": "Sn7Ta28W12H8O88Se24", "method": "A stack is periodic, with one perfect trigonal prismatic sheet of 12 formula units between the two faces of a film of the insulator. The film was melted and quenched alone by the learned potential PET-MAD, with every mass set to 25 u, and four hydrogens on each face, which extra anions balance (two H₂O in an oxide). Restraints kept it within 21 Å, the anions apart, and each hydrogen on an anion near its face. That potential, with D3's dispersion, laid the sheet on the film and set the stack's height. Then r²SCAN+rVV10 relaxed its atoms for up to about eight steps at Γ, and r²SCAN at one other k-point lined up the sheet and the film's middle by the potentials at their atoms. The insulator's edges are medians over 6 cells of the glass alone, which PET-MAD quenched and r²SCAN relaxed. They are from PBE0 with 1/ε∞ of exact exchange, in one snapshot of PET-MAD's zero-point and 300 K vibrations. The sheet is cut from the 2H crystal, as r²SCAN+rVV10 relaxes that. Its edges are the free sheet's in HSE06, each moved as spin–orbit coupling moves r²SCAN's. The code is our DFT code, but for the crystal, the spin–orbit shifts and the glass's ε∞, which are VASP's.", "check_against_measurements": {"summary": "This method failed its check, against 20 barriers for holes by photoemission on MoS₂ and WS₂ of one or more layers. A change of insulator was 1.31 eV off (root mean square), where 0.5 was allowed and predicting no change gives 1.28. The values were 1.0 eV off, and the worst, one each of TiO₂ and ZnO, 2.5 eV. Three changes of channel on silica were 0.95 eV off, against 0.57. Six conduction edges by internal photoemission were from 0.4 eV too low to 1.4 eV too high. These figures are from before hydrogen was tethered to the anions in the melt. The channel's gap, which the barrier for electrons subtracts, is unchecked, as are the density, the permittivity and the bonds.", "properties": {}}, "caveats": ["The barriers rest on the dipoles of the film's faces, which the potential and the assumed amount of hydrogen set, and the standard errors leave that out. The potential feels no long-range field, and nothing keeps a film unpolarised. So a stack's barriers are for the film's middle, between faces whose own can differ by 2 eV. An insulator that is grown on a sheet may meet it quite differently, and its screening of the sheet's gap isn't included.", "A stack has a gap if r²SCAN gives it over 0.3 eV at its one k-point. The others are averaged in, and the mean is unsound if they are the majority.", "By our own rule, a cell is partly crystallised if its cations' strongest Bragg peak is over half a perfect crystal's. Glassy ones have 0.15 to 0.4 of it, and some lie between.", "The hybrid's gaps of these glasses can miss those of real films by about 2 eV either way. Silica's is 9.9 eV against a measured 8.9 (Afanas'ev and Stesmans, 2000).", "The quick quench leaves defects in some films, such as molecules of water, or silicon with under four anions."], "this_stack": {"electron_barrier_ev": 0.064, "hole_barrier_ev": 3.697, "r2scan_gap_at_one_k_point_ev": 1.241}, "mean_of_all_stacks": {"electron_barrier_ev": 0.454, "hole_barrier_ev": 3.307, "percent_with_a_gap": 93.75}, "partly_crystallised": false, "strongest_bragg_peak_of_the_cations": 0.252, "closest_pair_across_without_hydrogen": {"atoms": "Se–O", "angstrom": 2.88}, "hydrogens_on_no_anion": 0, "oxygens_with_two_or_more_hydrogens": 0, "quench_ps": 15.0, "structure_from_learned_potential": {"lattice_angstrom": [[11.424, 0.0, 0.0], [-5.712, 9.894, 0.0], [0.0, 0.0, 27.181]], "sites_fractional": [["W", 0.1562, 0.6454, 0.0584], ["Se", 0.8231, 0.3127, 0.9967], ["Se", 0.823, 0.3126, 0.1185], ["W", 0.323, 0.98, 0.0583], ["Se", 0.9905, 0.6457, 0.9969], ["Se", 0.9884, 0.6457, 0.1192], ["W", 0.1552, 0.1452, 0.0577], ["Se", 0.8228, 0.8125, 0.9959], ["Se", 0.8208, 0.8113, 0.1181], ["W", 0.3224, 0.4787, 0.0576], ["Se", 0.9894, 0.1458, 0.9964], ["Se", 0.9889, 0.1444, 0.1194], ["W", 0.4895, 0.8132, 0.058], ["Se", 0.1547, 0.4781, 0.9975], ["Se", 0.1572, 0.4785, 0.1189], ["W", 0.4895, 0.3126, 0.0578], ["Se", 0.1565, 0.9789, 0.9967], ["Se", 0.154, 0.9781, 0.1183], ["W", 0.6553, 0.6453, 0.0569], ["Se", 0.3224, 0.312, 0.9965], ["Se", 0.3221, 0.3121, 0.1188], ["W", 0.8225, 0.9792, 0.0576], ["Se", 0.4877, 0.6463, 0.9962], ["Se", 0.49, 0.6458, 0.1184], ["W", 0.6558, 0.146, 0.058], ["Se", 0.3224, 0.8132, 0.9978], ["Se", 0.3226, 0.8128, 0.1196], ["W", 0.822, 0.4792, 0.0577], ["Se", 0.4892, 0.1454, 0.9968], ["Se", 0.4898, 0.1471, 0.1194], ["W", 0.9883, 0.8121, 0.0575], ["Se", 0.6561, 0.4786, 0.9959], ["Se", 0.6554, 0.4799, 0.1186], ["W", 0.9893, 0.3113, 0.0582], ["Se", 0.6555, 0.9795, 0.9967], ["Se", 0.6564, 0.9795, 0.1192], ["O", 0.0105, 0.6982, 0.6302], ["O", 0.1784, 0.4447, 0.7333], ["Ta", 0.6408, 0.9149, 0.3066], ["Ta", 0.9141, 0.5066, 0.2494], ["O", 0.317, 0.9928, 0.6794], ["O", 0.0705, 0.5155, 0.2255], ["O", 0.988, 0.4518, 0.6226], ["O", 0.168, 0.7615, 0.7936], ["O", 0.878, 0.6078, 0.7288], ["Ta", 0.6848, 0.2612, 0.6716], ["O", 0.7655, 0.8535, 0.7414], ["O", 0.0794, 0.9001, 0.6879], ["O", 0.539, 0.5905, 0.4116], ["O", 0.6664, 0.0486, 0.5175], ["O", 0.7104, 0.8579, 0.5532], ["O", 0.4256, 0.3431, 0.2419], ["Ta", 0.9575, 0.5505, 0.6741], ["O", 0.2429, 0.0271, 0.225], ["O", 0.3627, 0.558, 0.2289], ["O", 0.4971, 0.4453, 0.5837], ["O", 0.27, 0.1966, 0.6459], ["Ta", 0.3117, 0.8145, 0.3542], ["O", 0.1169, 0.5219, 0.8139], ["O", 0.0409, 0.9034, 0.774], ["Ta", 0.375, 0.2071, 0.5879], ["O", 0.3353, 0.2202, 0.3563], ["O", 0.7718, 0.9185, 0.2538], ["O", 0.8707, 0.4113, 0.306], ["Ta", 0.6276, 0.2197, 0.4194], ["O", 0.4873, 0.9248, 0.3295], ["O", 0.2855, 0.9839, 0.3322], ["O", 0.0494, 0.1324, 0.7277], ["O", 0.9357, 0.6764, 0.2623], ["Sn", 0.5056, 0.5431, 0.2686], ["O", 0.338, 0.6874, 0.389], ["Ta", 0.5521, 0.8597, 0.5464], ["O", 0.0416, 0.9199, 0.5819], ["O", 0.1127, 0.6171, 0.7112], ["O", 0.5822, 0.0776, 0.6903], ["Ta", 0.8505, 0.7864, 0.2643], ["O", 0.8442, 0.9708, 0.4562], ["O", 0.2136, 0.6952, 0.3031], ["O", 0.5674, 0.353, 0.4102], ["O", 0.87, 0.8311, 0.3307], ["O", 0.5172, 0.9457, 0.5995], ["O", 0.2901, 0.0218, 0.5804], ["Sn", 0.3914, 0.1947, 0.7075], ["Ta", 0.1609, 0.6811, 0.8672], ["O", 0.3306, 0.3169, 0.7315], ["Ta", 0.6879, 0.2425, 0.2834], ["O", 0.5941, 0.4848, 0.3216], ["O", 0.5407, 0.8118, 0.6799], ["O", 0.3383, 0.7181, 0.8261], ["O", 0.2641, 0.1525, 0.4535], ["O", 0.2801, 0.2674, 0.5432], ["O", 0.9741, 0.5839, 0.8805], ["O", 0.0744, 0.9549, 0.4003], ["O", 0.7355, 0.9528, 0.363], ["Ta", 0.175, 0.2828, 0.3406], ["O", 0.0365, 0.2446, 0.6465], ["Ta", 0.1626, 0.8821, 0.626], ["O", 0.1026, 0.3835, 0.313], ["O", 0.0463, 0.2244, 0.4749], ["Ta", 0.7153, 0.4879, 0.761], ["Ta", 0.7111, 0.3023, 0.5427], ["Ta", 0.1972, 0.8941, 0.7471], ["O", 0.6108, 0.6081, 0.6678], ["O", 0.5117, 0.2488, 0.6433], ["O", 0.3402, 0.4855, 0.4942], ["O", 0.6649, 0.2327, 0.3518], ["O", 0.3577, 0.4557, 0.3237], ["O", 0.7092, 0.3311, 0.4752], ["O", 0.7889, 0.719, 0.5919], ["Ta", 0.5938, 0.7033, 0.7207], ["Ta", 0.2601, 0.031, 0.4007], ["O", 0.9812, 0.9139, 0.222], ["O", 0.7497, 0.4672, 0.6538], ["O", 0.5542, 0.731, 0.2993], ["O", 0.8807, 0.9434, 0.6554], ["O", 0.5918, 0.3082, 0.732], ["O", 0.2324, 0.6354, 0.9159], ["O", 0.1678, 0.1782, 0.2865], ["O", 0.2711, 0.8002, 0.6279], ["O", 0.7502, 0.2394, 0.6091], ["O", 0.336, 0.8173, 0.7274], ["O", 0.1426, 0.3996, 0.5596], ["O", 0.4225, 0.6409, 0.7507], ["O", 0.7616, 0.4657, 0.8202], ["Ta", 0.9806, 0.3003, 0.5913], ["Ta", 0.8368, 0.1182, 0.4859], ["O", 0.5227, 0.2166, 0.5488], ["O", 0.7513, 0.3667, 0.224], ["Sn", 0.2189, 0.5393, 0.2716], ["O", 0.4787, 0.8017, 0.4813], ["O", 0.8799, 0.2903, 0.5271], ["O", 0.9178, 0.0986, 0.5617], ["Ta", 0.1943, 0.3229, 0.6927], ["O", 0.8457, 0.3559, 0.7061], ["O", 0.7672, 0.1667, 0.432], ["O", 0.0209, 0.1555, 0.373], ["Sn", 0.4148, 0.636, 0.4444], ["Ta", 0.2502, 0.6319, 0.7591], ["O", 0.748, 0.4712, 0.561], ["O", 0.2789, 0.37, 0.4091], ["O", 0.2094, 0.8591, 0.8909], ["Ta", 0.9556, 0.9506, 0.7234], ["Ta", 0.4808, 0.428, 0.3762], ["O", 0.4519, 0.0815, 0.4246], ["Ta", 0.4442, 0.9022, 0.6653], ["Ta", 0.6757, 0.5472, 0.6111], ["Sn", 0.9057, 0.9607, 0.3883], ["O", 0.3002, 0.4535, 0.6458], ["Ta", 0.2254, 0.2848, 0.4754], ["Sn", 0.3279, 0.1487, 0.2828], ["O", 0.439, 0.6826, 0.5713], ["O", 0.5087, 0.1707, 0.2696], ["O", 0.235, 0.8516, 0.4101], ["Sn", 0.3404, 0.4851, 0.5744], ["Ta", 0.8827, 0.9244, 0.589], ["O", 0.7102, 0.0965, 0.2717], ["O", 0.6884, 0.6503, 0.2363], ["O", 0.3203, 0.0642, 0.768], ["O", 0.6247, 0.5861, 0.7663], ["H", 0.8348, 0.0039, 0.239], ["H", 0.292, 0.9824, 0.2157], ["H", 0.3682, 0.332, 0.2139], ["H", 0.0814, 0.952, 0.2227], ["H", 0.0268, 0.4535, 0.8048], ["H", 0.1905, 0.9174, 0.8712], ["H", 0.3894, 0.6823, 0.8418], ["H", 0.8919, 0.5409, 0.8599]]}, "structure_after_r2scan": {"lattice_angstrom": [[11.424, 0.0, 0.0], [-5.712, 9.894, 0.0], [0.0, 0.0, 27.181]], "sites_fractional": [["W", 0.1265, 0.5864, 0.0644], ["Se", 0.7922, 0.2532, 0.0017], ["Se", 0.7927, 0.2522, 0.1243], ["W", 0.2928, 0.9202, 0.0639], ["Se", 0.96, 0.5862, 0.0026], ["Se", 0.9559, 0.5856, 0.1249], ["W", 0.125, 0.0863, 0.0636], ["Se", 0.7935, 0.7545, 0.0012], ["Se", 0.7918, 0.7538, 0.124], ["W", 0.2925, 0.4205, 0.0629], ["Se", 0.9596, 0.0872, 0.0016], ["Se", 0.9585, 0.0875, 0.1247], ["W", 0.459, 0.7535, 0.0638], ["Se", 0.1254, 0.4212, 0.0019], ["Se", 0.1269, 0.4185, 0.1248], ["W", 0.4591, 0.2537, 0.0631], ["Se", 0.1263, 0.9201, 0.002], ["Se", 0.125, 0.919, 0.1243], ["W", 0.6261, 0.5872, 0.0623], ["Se", 0.2917, 0.2529, 0.0018], ["Se", 0.2923, 0.2542, 0.1244], ["W", 0.7927, 0.9208, 0.0631], ["Se", 0.4584, 0.5878, 0.0013], ["Se", 0.4606, 0.5863, 0.1242], ["W", 0.6256, 0.0864, 0.0633], ["Se", 0.2921, 0.7539, 0.003], ["Se", 0.2933, 0.7538, 0.1258], ["W", 0.7907, 0.4187, 0.0633], ["Se", 0.4584, 0.0859, 0.0019], ["Se", 0.4602, 0.0879, 0.125], ["W", 0.9585, 0.7537, 0.0632], ["Se", 0.6256, 0.4194, 0.0012], ["Se", 0.6245, 0.4211, 0.1242], ["W", 0.9597, 0.2537, 0.0631], ["Se", 0.6249, 0.9196, 0.0019], ["Se", 0.6262, 0.9203, 0.1249], ["O", 0.0176, 0.7109, 0.6249], ["O", 0.1753, 0.4536, 0.7301], ["Ta", 0.6552, 0.9464, 0.3036], ["Ta", 0.922, 0.5369, 0.236], ["O", 0.3245, 0.0013, 0.6778], ["O", 0.0837, 0.5428, 0.2204], ["O", 0.9857, 0.4548, 0.6278], ["O", 0.1844, 0.7735, 0.7941], ["O", 0.8867, 0.6397, 0.7235], ["Ta", 0.6823, 0.2716, 0.6707], ["O", 0.7673, 0.8528, 0.7402], ["O", 0.0858, 0.9082, 0.6856], ["O", 0.5532, 0.6096, 0.4145], ["O", 0.668, 0.064, 0.5164], ["O", 0.7185, 0.8745, 0.5476], ["O", 0.4363, 0.3745, 0.2425], ["Ta", 0.9626, 0.5735, 0.6723], ["O", 0.2582, 0.0601, 0.2262], ["O", 0.3765, 0.5965, 0.2322], ["O", 0.4994, 0.4522, 0.5812], ["O", 0.2726, 0.1987, 0.6446], ["Ta", 0.3247, 0.8414, 0.3538], ["O", 0.11, 0.5262, 0.8097], ["O", 0.0461, 0.9075, 0.7719], ["Ta", 0.3782, 0.2175, 0.5856], ["O", 0.3508, 0.2501, 0.358], ["O", 0.7796, 0.9428, 0.2503], ["O", 0.889, 0.4528, 0.2955], ["Ta", 0.6529, 0.2436, 0.4146], ["O", 0.4997, 0.9498, 0.3295], ["O", 0.2984, 0.0122, 0.3316], ["O", 0.0473, 0.1334, 0.7254], ["O", 0.9459, 0.7051, 0.254], ["Sn", 0.5179, 0.5749, 0.2691], ["O", 0.3448, 0.7073, 0.3877], ["Ta", 0.5564, 0.8699, 0.5441], ["O", 0.049, 0.935, 0.5808], ["O", 0.1144, 0.6341, 0.7109], ["O", 0.5911, 0.0877, 0.6884], ["Ta", 0.8627, 0.8151, 0.262], ["O", 0.8513, 0.9835, 0.4532], ["O", 0.2225, 0.7275, 0.3025], ["O", 0.598, 0.3798, 0.4037], ["O", 0.887, 0.8607, 0.3285], ["O", 0.5237, 0.9566, 0.5977], ["O", 0.2963, 0.0316, 0.5774], ["Sn", 0.3878, 0.1982, 0.7063], ["Ta", 0.1621, 0.6714, 0.8688], ["O", 0.3243, 0.3174, 0.731], ["Ta", 0.7095, 0.276, 0.2803], ["O", 0.6139, 0.5201, 0.3213], ["O", 0.5478, 0.821, 0.6783], ["O", 0.3385, 0.7056, 0.8262], ["O", 0.2893, 0.1833, 0.4534], ["O", 0.278, 0.2788, 0.5442], ["O", 0.9752, 0.5956, 0.8781], ["O", 0.0921, 0.9901, 0.3988], ["O", 0.7611, 0.9968, 0.3574], ["Ta", 0.1913, 0.3181, 0.3413], ["O", 0.0404, 0.2491, 0.6444], ["Ta", 0.1732, 0.8957, 0.6241], ["O", 0.1199, 0.4187, 0.3128], ["O", 0.0535, 0.2343, 0.476], ["Ta", 0.7305, 0.4906, 0.7532], ["Ta", 0.7115, 0.3042, 0.5406], ["Ta", 0.2014, 0.8979, 0.7467], ["O", 0.6138, 0.6232, 0.6607], ["O", 0.5144, 0.2552, 0.6409], ["O", 0.3471, 0.5004, 0.496], ["O", 0.718, 0.266, 0.3503], ["O", 0.377, 0.4813, 0.3259], ["O", 0.7186, 0.344, 0.474], ["O", 0.7949, 0.73, 0.5853], ["Ta", 0.5966, 0.7039, 0.7184], ["Ta", 0.277, 0.0587, 0.3997], ["O", 0.9951, 0.9485, 0.2221], ["O", 0.7496, 0.4821, 0.6524], ["O", 0.5739, 0.7614, 0.3019], ["O", 0.8813, 0.9449, 0.6533], ["O", 0.5832, 0.3081, 0.7292], ["O", 0.2134, 0.5972, 0.9138], ["O", 0.1819, 0.2095, 0.2886], ["O", 0.278, 0.8098, 0.6262], ["O", 0.7523, 0.2508, 0.6088], ["O", 0.3435, 0.8229, 0.7253], ["O", 0.1473, 0.4206, 0.5619], ["O", 0.4242, 0.6435, 0.7475], ["O", 0.7756, 0.4766, 0.8131], ["Ta", 0.9837, 0.3123, 0.5915], ["Ta", 0.843, 0.1255, 0.4873], ["O", 0.5227, 0.2252, 0.5457], ["O", 0.7564, 0.3832, 0.2182], ["Sn", 0.2229, 0.5725, 0.2691], ["O", 0.4778, 0.805, 0.4804], ["O", 0.8862, 0.3011, 0.5273], ["O", 0.9213, 0.111, 0.5614], ["Ta", 0.1922, 0.3288, 0.6923], ["O", 0.8306, 0.3845, 0.7128], ["O", 0.7859, 0.1845, 0.4334], ["O", 0.0382, 0.1898, 0.3743], ["Sn", 0.4124, 0.6403, 0.4413], ["Ta", 0.2545, 0.641, 0.7583], ["O", 0.7493, 0.4735, 0.5597], ["O", 0.2901, 0.4027, 0.411], ["O", 0.2329, 0.8496, 0.8965], ["Ta", 0.957, 0.9512, 0.7218], ["Ta", 0.502, 0.4532, 0.3753], ["O", 0.4756, 0.1088, 0.4173], ["Ta", 0.453, 0.9104, 0.6638], ["Ta", 0.6803, 0.5593, 0.6067], ["Sn", 0.9224, 0.9923, 0.3853], ["O", 0.3058, 0.4575, 0.6458], ["Ta", 0.234, 0.3024, 0.4757], ["Sn", 0.3419, 0.1811, 0.2834], ["O", 0.4514, 0.6951, 0.5729], ["O", 0.5301, 0.2194, 0.2798], ["O", 0.2503, 0.8809, 0.4104], ["Sn", 0.3456, 0.4981, 0.5751], ["Ta", 0.8882, 0.9332, 0.5869], ["O", 0.712, 0.1196, 0.2655], ["O", 0.6977, 0.677, 0.236], ["O", 0.3245, 0.0694, 0.7663], ["O", 0.6262, 0.578, 0.7571], ["H", 0.8355, 0.0236, 0.2315], ["H", 0.3065, 0.0171, 0.2136], ["H", 0.3843, 0.3604, 0.2126], ["H", 0.0949, 0.9844, 0.2225], ["H", 0.0185, 0.4629, 0.8], ["H", 0.2183, 0.9169, 0.881], ["H", 0.3858, 0.6637, 0.8405], ["H", 0.8953, 0.5539, 0.8567]]}, "definitions": "The barrier for holes is the channel's valence edge less the insulator's, and that for electrons is the insulator's conduction edge less the channel's. By our own rule, the glass's valence edge passes over one filled level for every 20 anions, which in oxides usually puts it 0.2 to 0.7 eV under the highest, and with nitrogen can put it further. Its conduction edge passes over up to as many empty levels that are spread over fewer than ten atoms.", "run_times": ["r²SCAN and HSE06 on the channel in our DFT code, 2 runs (3 to 12 atoms): 24 to 45 s each on 16 vCPUs (AMD EPYC, Intel Xeon).", "melt, quench and vibrations of the glass with PET-MAD, 6 runs (102 atoms): 1,442 to 3,278 s each on 4 vCPUs (AMD EPYC, Intel Xeon).", "r²SCAN relaxation of the glass in our DFT code, 6 runs (102 atoms): 139 to 567 s each on 16 vCPUs (AMD EPYC).", "levels of the glass in our DFT code, once with HSE06 and twice with dielectric-dependent PBE0, 6 runs (102 atoms): 255 to 603 s each on 16 vCPUs (AMD EPYC).", "melt and quench of the film with PET-MAD, 16 runs (131 atoms): 1,231 to 3,398 s each on 4 vCPUs (AMD EPYC, Intel Xeon).", "relaxation of the sheet on the film with PET-MAD and D3, 16 runs (167 atoms): 422 to 732 s each on 4 vCPUs (AMD EPYC).", "r²SCAN+rVV10 relaxation of the stack in our DFT code, 16 runs (167 atoms): 86 to 180 s each on 16 vCPUs (AMD EPYC, Intel Xeon)."]}